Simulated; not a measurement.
{"formula": "CaRh2Sb2", "space_group": "C2/m", "property": "relaxed structure and formation energy", "method": {"name": "r²SCAN", "program": "dft", "known_error": "On compounds other than oxides and halides in our tests, it missed measured formation enthalpies by 0.06 eV per atom and volumes by 1.6% on average. Its competing phases and elements may have used any of our builds. Put on one zero, their energies agreed within 0.13 meV per atom in nine of ten, but about one magnetic run in fifty ended in another state."}, "notes": ["A learned potential took the relaxation's first steps, and DFT finished it. No distortion of lower symmetry was looked for, except any that an order of spins or orbitals brings, so the crystal may be unstable against one.", "The values with spin–orbit coupling rest on a further run, with no atom moved. All the others leave it out.", "The hull is built from a list of measured and predicted phases of these elements, in the same method. Most of those were relaxed by a learned potential and then loosely by DFT, which in a few left the potential's cell as it was.", "In our tests the cohesive energies of 22 transition metals missed by 0.4 eV per atom on average, and a compound carries its elements' errors in proportion.", "The states at the Fermi level are averaged over about 0.1 eV.", "The formation energy is relative to fcc Ca, fcc Rh and rhombohedral Sb."], "values": {"formation_energy_eV_per_atom": -0.731, "energy_above_hull_meV_per_atom": 50, "cohesive_energy_eV_per_atom": 4.34, "band_gap_eV": 0.0, "states_at_fermi_level_per_eV_per_atom": 0.34, "unenhanced_sommerfeld_coefficient_mJ_per_K2_per_mol_of_atoms": 0.81, "density_g_per_cm3": 7.38, "volume_Å3_per_atom": 22.04, "magnetic_order": "none", "formation_energy_with_spin_orbit_eV_per_atom": -0.726, "band_gap_with_spin_orbit_eV": 0.0, "states_at_fermi_level_with_spin_orbit_per_eV_per_atom": 0.35, "dimensions_of_bonding": 3, "is_polar": false, "nearest_neighbours_Å": {"Rh–Sb": 2.57, "Ca–Rh": 3.25}, "neighbours": {"Ca": "8 Rh (4 at 3.25 and 4 at 3.71 Å) and 10 Sb at 3.27 to 3.88 Å", "Rh": "4 Sb (2 at 2.57 and 2 at 2.62 Å), 3 Rh (1 at 3.03 and 2 at 3.04 Å) and 4 Ca (2 at 3.25 and 2 at 3.71 Å)", "Sb": "4 Rh (2 at 2.57 and 2 at 2.62 Å), 2 Sb at 3.00 and 3.23 Å and 5 Ca at 3.27 to 3.88 Å"}, "lowest_mixture_of_other_formulas": [{"formula": "Ca4Rh7Sb6", "space_group": "Im-3m", "share_of_atoms": 0.85, "formation_energy_eV_per_atom": -0.829, "structure_is_from": "Alexandria"}, {"formula": "RhSb2", "space_group": "P2_1/c", "share_of_atoms": 0.15, "formation_energy_eV_per_atom": -0.505, "structure_is_from": "the Materials Project"}], "energy_above_that_mixture_meV_per_atom": 50}, "structure": {"cell": {"a": 5.975, "b": 7.161, "c": 5.759, "beta": 116.58}, "sites": [["Ca", "2a", 0, 0, 0], ["Rh", "4h", 0, 0.2114, 0.5], ["Sb", "4i", 0.3884, 0, 0.7089]], "relaxed_in": "r²SCAN", "before_relaxation": {"source": "a calculated one from the Alexandria database", "space_group": "C2/m", "cell": {"a": 6.025, "b": 7.235, "c": 5.771, "beta": 116.69}, "sites": [["Ca", "2a", 0, 0, 0], ["Rh", "4h", 0, 0.2113, 0.5], ["Sb", "4i", 0.3888, 0, 0.709]]}}, "notes_on_the_results": {"notes": ["Another structure of this formula, one built by analogy with a form of CaRh₂P₂, in space group I4/mmm, lies 42 meV per atom above the crystal.", "No lower state came from starting with parallel spins."]}, "run_times": {"relaxation_and_ground_state": ["The learned potential PET-MAD, first guess at the structure, which DFT may not use (5 atoms): 10 s on 4 vCPUs (Intel Xeon).", "r²SCAN single point, 5 runs (5 atoms): from 7 s (288 k-points, light settings) to 19 s (864 k-points) on 4 vCPUs (Intel Xeon), summing to 67 s.", "r²SCAN relaxation, 2 runs (5 atoms): 7 s (384 k-points, 6 steps) and 20 s (864 k-points, 5 steps) on 16 vCPUs.", "r²SCAN single point with band energies (5 atoms, 480 k-points, bands at 602 k-points): 12 s on 16 vCPUs (Intel Xeon).", "r²SCAN single point with density of states (5 atoms, 175 k-points, 1,400-point k-mesh for the density of states): 7 s on 16 vCPUs (Intel Xeon).", "r²SCAN+SOC single point with density of states (5 atoms, 175 k-points, 1,400-point k-mesh for the density of states): 31 s on 16 vCPUs (Intel Xeon).", "Together these used 26 vCPU-minutes."]}}